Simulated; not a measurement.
{"formula": "Y6IrI10", "space_group": "P-1", "property": "Bader charges", "method": {"name": "r²SCAN+rVV10, with Bader's analysis of the density", "program": "our DFT code", "known_error": "In our tests on over 100 crystals, our DFT code's and VASP's mean charges of an element differed by 0.01 e in the median, and by about 0.3 e at most, in perchlorates, where our DFT code's match a calculation with all the electrons."}, "notes": ["Sites are numbered by element in the order of the structure's list, and are given only where an element's atoms differ by 0.05 e or more.", "A Bader charge is not an oxidation state: in a salt it's usually smaller, and in an alloy it also counts how the atoms share the space.", "Our own script averages the atoms' charges, and gives any maximum of the density on a bond between two like atoms of a non-metal or metalloid to those atoms.", "The values leave out spin–orbit coupling.", "The remaining notes are on the crystal's structure and ground state.", "r²SCAN+rVV10 can choose the wrong magnetic order, or give one to a crystal that really has none."], "caution": "The crystal's structure or ground state is in some doubt; see the notes after the results.", "values": {"mean_charges_e": {"Y": 1.76, "Ir": -3.3, "I": -0.73}, "charges_of_unlike_sites_e": {"I1": -0.73, "I2": -0.72, "I3": -0.74, "I4": -0.68, "I5": -0.76}, "mean_basin_volumes_Å3": {"Y": 16.8, "Ir": 40.8, "I": 48.1}}, "structure": {"cell": {"a": 7.621, "b": 9.524, "c": 9.621, "alpha": 107.77, "beta": 97.2, "gamma": 105.14}, "sites": [["Y", "2i", 0.0294, 0.7171, 0.9163], ["Y", "2i", 0.115, 0.0403, 0.7532], ["Y", "2i", 0.3583, 0.1288, 0.1693], ["Ir", "1a", 0, 0, 0], ["I", "2i", 0.0876, 0.3736, 0.8162], ["I", "2i", 0.209, 0.7316, 0.6428], ["I", "2i", 0.2705, 0.0919, 0.468], ["I", "2i", 0.3615, 0.4615, 0.2771], ["I", "2i", 0.451, 0.8102, 0.0932]], "relaxed_in": "r²SCAN+rVV10", "starting_structure": "a calculated one from the Materials Project"}, "ground_state": {"method": "r²SCAN+rVV10", "program": "our DFT code", "energy_above_hull_meV_per_atom": 0, "magnetic_order": "ferromagnetic", "kind_of_order_is_decided_in_this_method": false}, "notes_on_the_results": {"notes": ["The remaining notes are on the crystal's structure and ground state.", "The magnetic order is undecided, since a rougher run with opposed spins, which are slight within the atomic spheres, ended near or below parallel spins and wasn't followed up.", "In r²SCAN+rVV10, a gap as narrow as this crystal's is often half the real one, or less."]}, "run_times": {"this_property": ["Our DFT code, r²SCAN+rVV10 single point with Bader charges (17 atoms, 80 k-points, spin-polarised): 2.4 min on 16 vCPUs (AMD EPYC)."]}}